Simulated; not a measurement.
{"formula": "Rb2MnSc2Se6", "space_group": "C2/m", "property": "magnetocrystalline anisotropy and orbital moments", "method": {"name": "r²SCAN with spin–orbit coupling, in the projected form, by second variation", "program": "dft", "known_error": "On insulators with first-row d³ or high-spin d⁵ ions in our tests, it missed the measured anisotropy by up to 0.35 meV per magnetic atom. On eight of those in the DFT code, second variation missed by up to 0.13 meV, which was half of that crystal's measured value, and gave the wrong sign for one with a tiny anisotropy. r²SCAN has no unique form for spins that can tilt. On 60 random magnets with small cells, in the DFT code but with older PAW data and coarser k-meshes, the spin–orbit part in its multicollinear form, which we trust less, differed from the projected form's by a median of 21%, and had the other sign for 6. In the projected form, second variation came within 10% of self-consistent runs for 56 of the 58 of those that had both."}, "notes": ["These values belong to the calculated collinear order, which may well not be the real one, and another order would have others.", "The anisotropy is for 0 K, and includes the dipolar energy. We haven't tested the orbital moments against measurements.", "An element's sites are numbered as they come in the structure.", "The remaining notes are on the crystal's structure and ground state.", "Without a U, the gap in r²SCAN+rVV10 of a compound with moments on an open d shell can be several times too narrow.", "r²SCAN+rVV10 can choose the wrong magnetic order, or give one to a crystal that really has none."], "caution": "Some of these results are doubtful; see the notes after them.", "values": {"anisotropy_constant_MJ_per_m3": 0.01, "anisotropy_energy_meV_per_magnetic_atom": 0.019, "easy_axis": "[4 0 −1]", "hard_axis": "[0.69 0 1]", "direction_is_clear_of_the_known_error": false, "spin_magnetisation_T": 0.11, "orbital_moments_μB": {"spins along [4 0 −1]": {"Mn": 0.029, "Se1": 0.001, "Se2": 0.009}, "spins along b": {"Mn": 0.028, "Se1": 0.009, "Se2": 0.004}}}, "structure": {"cell": {"a": 6.633, "b": 11.433, "c": 8.362, "beta": 106.36}, "sites": [["Rb", "4g", 0, 0.1726, 0], ["Mn", "2c", 0, 0, 0.5], ["Sc", "4h", 0, 0.3321, 0.5], ["Se", "4i", 0.2513, 0, 0.3194], ["Se", "8j", 0.2233, 0.1554, 0.6824]], "relaxed_in": "r²SCAN+rVV10", "starting_structure": "a calculated one from the Alexandria database"}, "ground_state": {"method": "r²SCAN+rVV10", "program": "dft", "energy_above_hull_meV_per_atom": 39, "magnetic_order": "ferromagnetic", "kind_of_order_is_decided_in_this_method": false}, "notes_on_the_results": {"notes": ["Spin–orbit coupling is added to the collinear state by second variation. In r²SCAN the spin moments within atomic spheres are Mn 3.33, Se1 −0.06, Se2 −0.06 μB. Without spin–orbit coupling, and on a rough k-mesh, the gap is about 0.5 eV.", "The easiest direction comes out as [4 0 −1]. Spins along b cost 0.0190 meV per magnetic atom more, and along [0.69 0 1], the hardest, 0.0492. The barrier between the first two is K = 0.0100 MJ/m³, to within about 0.0024 from the k-points and their smearing. K is less than semilocal functionals usually miss by in an insulator, so which direction is easier isn't settled.", "In meV per magnetic atom, the energy along b less that along [4 0 −1] is made of +0.0197 from spin–orbit coupling in second variation and −0.0007 from the dipolar fields between the atoms (without a sample's shape). Half the change in each element's spin–orbit energy is Rb +0.0056, Mn −0.0290, Sc −0.0002, Se +0.0424. That splits what two elements cause together equally between them, and would add up to the first part if second order were exact.", "Orbital moments are means over a site's atoms, projected on orthogonalised (Löwdin) atomic orbitals, in second variation, and positive where parallel to the atom's spin.", "The anisotropy field 2|K|/M would be 0.218 T and the hardness 0.97, but no field, magnetic hardness or energy product is given as a value, since K's sign isn't settled.", "The dipolar part is summed over the spin density of the run without spin–orbit coupling. It leaves out each atom's field on itself, taking an atom to be all the points that lie nearest to it. With touching spheres as the atoms, it would be −0.0008 meV per magnetic atom, in place of −0.0007.", "In its projected form, r²SCAN sees the spin density only along the direction that is being tested, so a tilt of the spins away from that direction has no exchange field.", "The finest k-mesh has 384 points, with a smearing of 0.05 eV. The directions are compared by their free energies at that smearing. The PAW data and the cutoff, of 528 eV, are the defaults of the DFT code.", "The remaining notes are on the crystal's structure and ground state.", "The magnetic order is undecided, since the lowest states are too close to rank with confidence."]}, "run_times": {"this_property": ["r²SCAN single point (11 atoms, 48 k-points, spin-polarised): 19 s on 4 vCPUs (Intel Xeon).", "NumPy and SciPy, dipolar sum over the spin density: 8 s on 4 vCPUs (Intel Xeon).", "r²SCAN single point with force-theorem magnetic anisotropy, continued from the converged state (11 atoms, 48 k-points, 384-point k-mesh for the non-self-consistent bands, spin-polarised): 3.7 min on 4 vCPUs (Intel Xeon).", "Together these used 16 vCPU-minutes."]}}